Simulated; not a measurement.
{"formula": "NaAgHfF6", "space_group": "P-31c", "property": "orbital make-up of the electronic states", "method": {"name": "r²SCAN, with Löwdin's projections of the states", "program": "our DFT code", "known_error": "In our tests on 61 crystals, our DFT code and VASP agreed within 0.05 eV on a centre and 1 point on a share nine times in ten, but another choice of orbitals often changes a share by 10 to 60% of itself, and typically moves a centre by 0.1 eV, or by 0.3 for an early metal's d and 0.7 for a metal's p."}, "notes": ["Our DFT code projects the states on free atoms' orbitals, made orthogonal by Löwdin's method, and our own script averages over energy, so counts and shares are approximate.", "A shell's centre is the mean energy of the middle 80% of its filled states, over all its element's atoms, and its marks are the means around their 10% and 90% points. Its count includes its share of the bonds, so a formally empty shell has one too.", "What a shell has below the lowest energy that is counted, as in the 2s bands of N, O and F, is left out, so its count can be short.", "Energies are from the valence-band top, and states are counted down to −12 eV. A shell may have gaps between its marks, so its centre is a mean and needn't be a level. Weight in a distant band can pull a mark far out, and the centre too.", "The shares of the highest filled and the lowest empty state are means over any states that are degenerate with them. Those within 0.3 eV can differ, since a flatter band nearby can outweigh that state.", "These states are calculated without spin–orbit coupling, which would split Hf 5d.", "The remaining notes are on the crystal's structure and ground state.", "r²SCAN puts Cu's and Ag's filled d levels too high, so such a compound's gap is typically 1 to 2 eV too narrow, and can close."], "caution": "Some of these results are doubtful; see the notes after them.", "structure": {"cell": {"a": 5.786, "c": 9.556}, "sites": [["Na", "2c", "1/3", "2/3", 0.25], ["Ag", "2b", 0, 0, 0], ["Hf", "2d", "2/3", "1/3", 0.25], ["F", "12i", 0.037, 0.3827, 0.6353]], "relaxed_in": "r²SCAN", "starting_structure": "a calculated one from the Alexandria database"}, "values": {"filled_shells": {"Ag 4d": {"electrons_per_atom": 10.0, "centre_eV": -0.51, "lower_mark_eV": -1.6, "upper_mark_eV": -0.1}, "Hf 5d": {"electrons_per_atom": 1.4, "centre_eV": -4.98, "lower_mark_eV": -5.4, "upper_mark_eV": -4.2}, "F 2p": {"electrons_per_atom": 5.6, "centre_eV": -3.98, "lower_mark_eV": -5.3, "upper_mark_eV": -3.1}}, "shares_within_0.3_eV_of_the_valence_band_top_percent": {"Ag 4d": 87, "F 2p": 11, "Hf 5d": 1, "the rest": 1}, "shares_within_0.3_eV_of_the_conduction_band_bottom_percent": {"F 2p": 3, "the rest": 96}, "shares_of_the_highest_filled_state_percent": {"Ag 4d": 84, "F 2p": 15, "the rest": 1}, "shares_of_the_lowest_empty_state_percent": {"F 2p": 2, "the rest": 98}}, "ground_state": {"method": "r²SCAN", "program": "our DFT code", "energy_above_hull_meV_per_atom": 53, "magnetic_order": "none"}, "notes_on_the_results": {"notes": ["The rest of the states lies in shells that aren't named, such as most elements' outer s, or in no orbital, as between the atoms. At the conduction-band bottom it is so large that the named shells are a poor description. Most metals' empty p shells aren't projected on, so their neighbours' counts and shares take in part of that weight."]}, "run_times": {"this_property": ["Our DFT code, r²SCAN single point with density of states (18 atoms, 75 k-points, 726-point k-mesh for the density of states): 25 s on 16 vCPUs (Intel Xeon)."]}}